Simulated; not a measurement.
{"material": "amorphous Be₀.₇Si₀.₃O₁.₃ on monolayer WS₂", "family": "amorphous insulators on monolayer channels", "design": {"channel": "WS2", "host": "Be", "guest": "Si", "share": 0.3, "nitrogen": 0}, "what": "one periodic stack of amorphous Be₀.₇Si₀.₃O₁.₃ and monolayer WS₂, with two interfaces", "formula": "Be45W12H8O87S24Si19", "method": "A stack is periodic, with one perfect trigonal prismatic sheet of 12 formula units between the two faces of a film of the insulator. The film was melted and quenched alone by the learned potential PET-MAD, with every mass set to 25 u, and four hydrogens on each face, which extra anions balance (two H₂O in an oxide). Restraints kept it within 21 Å, the anions apart, and each hydrogen on an anion near its face. That potential, with D3's dispersion, laid the sheet on the film and set the stack's height. Then r²SCAN+rVV10 relaxed its atoms for up to about eight steps at Γ, and r²SCAN at one other k-point lined up the sheet and the film's middle by the potentials at their atoms. The insulator's edges are medians over 6 cells of the glass alone, which PET-MAD quenched and r²SCAN relaxed. They are from PBE0 with 1/ε∞ of exact exchange, in one snapshot of PET-MAD's zero-point and 300 K vibrations. The sheet is cut from the 2H crystal, as r²SCAN+rVV10 relaxes that. Its edges are the free sheet's in HSE06, each moved as spin–orbit coupling moves r²SCAN's. The code is our DFT code, but for the crystal, the spin–orbit shifts and the glass's ε∞, which are VASP's.", "check_against_measurements": {"summary": "This method failed its check, against 20 barriers for holes by photoemission on MoS₂ and WS₂ of one or more layers. A change of insulator was 1.31 eV off (root mean square), where 0.5 was allowed and predicting no change gives 1.28. The values were 1.0 eV off, and the worst, one each of TiO₂ and ZnO, 2.5 eV. Three changes of channel on silica were 0.95 eV off, against 0.57. Six conduction edges by internal photoemission were from 0.4 eV too low to 1.4 eV too high. These figures are from before hydrogen was tethered to the anions in the melt. The channel's gap, which the barrier for electrons subtracts, is unchecked, as are the density, the permittivity and the bonds.", "properties": {}}, "caveats": ["The barriers rest on the dipoles of the film's faces, which the potential and the assumed amount of hydrogen set, and the standard errors leave that out. The potential feels no long-range field, and nothing keeps a film unpolarised. So a stack's barriers are for the film's middle, between faces whose own can differ by 2 eV. An insulator that is grown on a sheet may meet it quite differently, and its screening of the sheet's gap isn't included.", "A stack has a gap if r²SCAN gives it over 0.3 eV at its one k-point. The others are averaged in, and the mean is unsound if they are the majority.", "By our own rule, a cell is partly crystallised if its cations' strongest Bragg peak is over half a perfect crystal's. Glassy ones have 0.15 to 0.4 of it, and some lie between.", "The hybrid's gaps of these glasses can miss those of real films by about 2 eV either way. Silica's is 9.9 eV against a measured 8.9 (Afanas'ev and Stesmans, 2000).", "The quick quench leaves defects in some films, such as molecules of water, or silicon with under four anions."], "this_stack": {"electron_barrier_ev": 2.905, "hole_barrier_ev": 3.562, "r2scan_gap_at_one_k_point_ev": 2.486}, "mean_of_all_stacks": {"electron_barrier_ev": 2.734, "hole_barrier_ev": 3.732, "percent_with_a_gap": 100.0}, "partly_crystallised": false, "strongest_bragg_peak_of_the_cations": 0.241, "closest_pair_across_without_hydrogen": {"atoms": "S–O", "angstrom": 2.93}, "hydrogens_on_no_anion": 0, "oxygens_with_two_or_more_hydrogens": 0, "silicons_with_under_four_anions": 0, "quench_ps": 14.7, "structure_from_learned_potential": {"lattice_angstrom": [[10.97, 0.0, 0.0], [-5.485, 9.5, 0.0], [0.0, 0.0, 27.039]], "sites_fractional": [["W", 0.169, 0.6654, 0.0557], ["S", 0.8348, 0.3324, 0.9983], ["S", 0.8364, 0.3323, 0.1138], ["W", 0.3357, 0.9985, 0.0558], ["S", 0.0016, 0.6647, 0.9983], ["S", 0.0022, 0.6655, 0.1136], ["W", 0.1703, 0.1652, 0.0551], ["S", 0.8347, 0.8308, 0.9983], ["S", 0.8364, 0.8331, 0.1137], ["W", 0.3351, 0.4989, 0.056], ["S", 0.0022, 0.1655, 0.9977], ["S", 0.0044, 0.166, 0.1118], ["W", 0.5023, 0.8321, 0.0562], ["S", 0.1693, 0.4989, 0.9978], ["S", 0.1678, 0.4988, 0.1132], ["W", 0.5016, 0.3317, 0.0562], ["S", 0.1695, 0.9982, 0.9976], ["S", 0.1693, 0.9992, 0.1133], ["W", 0.6684, 0.6654, 0.0565], ["S", 0.3365, 0.3338, 0.9983], ["S", 0.3351, 0.3317, 0.1132], ["W", 0.8353, 0.9981, 0.0556], ["S", 0.5026, 0.6652, 0.9985], ["S", 0.5013, 0.6651, 0.114], ["W", 0.6687, 0.1652, 0.0562], ["S", 0.3363, 0.8319, 0.9981], ["S", 0.3352, 0.8319, 0.1137], ["W", 0.8349, 0.4984, 0.0562], ["S", 0.5028, 0.1664, 0.9982], ["S", 0.5019, 0.1653, 0.1139], ["W", 0.0027, 0.8323, 0.0557], ["S", 0.6672, 0.4988, 0.9992], ["S", 0.6683, 0.4985, 0.1142], ["W", 0.0024, 0.3329, 0.0554], ["S", 0.6688, 0.9987, 0.9983], ["S", 0.6702, 0.9993, 0.114], ["O", 0.9589, 0.1759, 0.2194], ["O", 0.7442, 0.0137, 0.6548], ["O", 0.1859, 0.3105, 0.7262], ["Be", 0.8786, 0.0629, 0.696], ["O", 0.3342, 0.9537, 0.3483], ["O", 0.5404, 0.0407, 0.5959], ["Be", 0.4647, 0.5633, 0.5817], ["O", 0.0278, 0.8072, 0.5686], ["O", 0.7721, 0.7259, 0.7644], ["Be", 0.9804, 0.1005, 0.4356], ["O", 0.9704, 0.6377, 0.4906], ["Be", 0.8092, 0.8686, 0.3889], ["O", 0.613, 0.7587, 0.704], ["O", 0.215, 0.2637, 0.6334], ["Be", 0.449, 0.7284, 0.429], ["O", 0.0807, 0.4823, 0.7473], ["Si", 0.6099, 0.4024, 0.5242], ["Si", 0.6359, 0.8457, 0.6524], ["O", 0.2441, 0.6421, 0.822], ["O", 0.5802, 0.4719, 0.328], ["Si", 0.0973, 0.7933, 0.6198], ["O", 0.0819, 0.4015, 0.2797], ["Be", 0.3319, 0.4249, 0.7511], ["Si", 0.7685, 0.5364, 0.8502], ["Be", 0.2158, 0.638, 0.3894], ["Be", 0.6889, 0.6365, 0.631], ["O", 0.0155, 0.0536, 0.5556], ["O", 0.0527, 0.8251, 0.3668], ["O", 0.6583, 0.3415, 0.4759], ["O", 0.0511, 0.8986, 0.7634], ["Be", 0.1945, 0.4658, 0.5298], ["Si", 0.2478, 0.4436, 0.2688], ["Be", 0.7092, 0.7686, 0.558], ["O", 0.7019, 0.155, 0.7847], ["O", 0.8001, 0.1164, 0.563], ["O", 0.7223, 0.9391, 0.3691], ["O", 0.2535, 0.8406, 0.5049], ["O", 0.5327, 0.5278, 0.623], ["O", 0.3018, 0.3528, 0.2999], ["O", 0.4777, 0.8153, 0.6395], ["Be", 0.7358, 0.8292, 0.7452], ["O", 0.4699, 0.4114, 0.5059], ["O", 0.9085, 0.2223, 0.7117], ["Be", 0.2313, 0.5839, 0.7703], ["Be", 0.1462, 0.5368, 0.322], ["O", 0.782, 0.7224, 0.3679], ["O", 0.074, 0.3064, 0.5546], ["O", 0.8032, 0.375, 0.7277], ["Si", 0.9449, 0.1436, 0.5409], ["Si", 0.3656, 0.1086, 0.3685], ["O", 0.2721, 0.4356, 0.2106], ["Be", 0.628, 0.2847, 0.6249], ["O", 0.0185, 0.0566, 0.688], ["O", 0.709, 0.15, 0.4369], ["Si", 0.4527, 0.3545, 0.2977], ["Si", 0.686, 0.2874, 0.7716], ["O", 0.0343, 0.8315, 0.6675], ["Be", 0.4076, 0.9043, 0.4941], ["Si", 0.5863, 0.1819, 0.4552], ["O", 0.4485, 0.0224, 0.6875], ["Be", 0.9167, 0.5146, 0.4484], ["O", 0.5743, 0.7056, 0.3196], ["O", 0.9559, 0.3932, 0.4562], ["O", 0.9444, 0.9531, 0.4184], ["Be", 0.1842, 0.8175, 0.347], ["Si", 0.901, 0.6694, 0.3615], ["O", 0.3051, 0.4851, 0.573], ["O", 0.8782, 0.5517, 0.3991], ["O", 0.4978, 0.6242, 0.4512], ["Be", 0.086, 0.9513, 0.7099], ["Be", 0.7642, 0.2094, 0.3166], ["Be", 0.4927, 0.6116, 0.7208], ["Si", 0.4282, 0.9361, 0.6386], ["Be", 0.49, 0.3662, 0.7592], ["O", 0.3952, 0.381, 0.7991], ["O", 0.4808, 0.3595, 0.2378], ["O", 0.4165, 0.2029, 0.3198], ["Be", 0.8752, 0.6782, 0.528], ["O", 0.3639, 0.3585, 0.4143], ["Be", 0.8608, 0.2374, 0.4605], ["Be", 0.2245, 0.2412, 0.3981], ["Si", 0.9248, 0.7444, 0.7739], ["O", 0.0228, 0.624, 0.6309], ["O", 0.9486, 0.6387, 0.7354], ["Be", 0.0627, 0.348, 0.7233], ["Be", 0.5298, 0.1259, 0.5543], ["O", 0.9077, 0.6733, 0.8291], ["O", 0.4891, 0.4639, 0.7179], ["Si", 0.1356, 0.6796, 0.4996], ["Be", 0.9538, 0.504, 0.7423], ["O", 0.4822, 0.8274, 0.4739], ["Si", 0.3927, 0.4543, 0.4618], ["O", 0.4999, 0.0725, 0.5002], ["Be", 0.729, 0.1014, 0.3812], ["O", 0.754, 0.5763, 0.6633], ["O", 0.8069, 0.5096, 0.9059], ["O", 0.5284, 0.2506, 0.7549], ["O", 0.3028, 0.5937, 0.2944], ["O", 0.2169, 0.0915, 0.3884], ["Be", 0.9698, 0.9029, 0.5508], ["Si", 0.452, 0.4451, 0.8549], ["Be", 0.5213, 0.7249, 0.4976], ["O", 0.5735, 0.2795, 0.566], ["Be", 0.8127, 0.0843, 0.2449], ["Si", 0.1767, 0.1891, 0.6876], ["O", 0.8021, 0.9863, 0.7469], ["O", 0.4986, 0.8668, 0.3036], ["Be", 0.9107, 0.6525, 0.6785], ["O", 0.1494, 0.671, 0.3414], ["Be", 0.0232, 0.305, 0.3732], ["Si", 0.1751, 0.3659, 0.6056], ["O", 0.8319, 0.7997, 0.5242], ["O", 0.3576, 0.5773, 0.7474], ["Be", 0.4366, 0.1579, 0.6975], ["O", 0.9219, 0.1432, 0.4797], ["O", 0.2393, 0.4441, 0.4767], ["O", 0.7215, 0.7906, 0.6163], ["O", 0.7368, 0.544, 0.5439], ["O", 0.8701, 0.2277, 0.3576], ["Be", 0.4216, 0.7038, 0.3268], ["Be", 0.6372, 0.6212, 0.3406], ["O", 0.7316, 0.3993, 0.8167], ["O", 0.1024, 0.4362, 0.6366], ["O", 0.7582, 0.9446, 0.2689], ["Be", 0.7252, 0.1148, 0.612], ["O", 0.5512, 0.6926, 0.5472], ["Be", 0.0704, 0.9555, 0.3941], ["O", 0.2651, 0.1144, 0.7025], ["O", 0.2675, 0.8644, 0.6168], ["O", 0.4729, 0.1561, 0.4134], ["Be", 0.0796, 0.5409, 0.6045], ["Be", 0.5619, 0.4445, 0.6671], ["Be", 0.4833, 0.9796, 0.329], ["O", 0.3794, 0.712, 0.3813], ["O", 0.3764, 0.5276, 0.8752], ["O", 0.1731, 0.6286, 0.4468], ["O", 0.1344, 0.4637, 0.3774], ["O", 0.8, 0.2154, 0.2623], ["Si", 0.6509, 0.8762, 0.3131], ["Be", 0.7948, 0.1156, 0.7577], ["Be", 0.8204, 0.2854, 0.6862], ["O", 0.6241, 0.5433, 0.8533], ["O", 0.6222, 0.108, 0.3418], ["Be", 0.1195, 0.4627, 0.44], ["O", 0.5264, 0.289, 0.6611], ["O", 0.7523, 0.2586, 0.6362], ["O", 0.0774, 0.2188, 0.4012], ["O", 0.1356, 0.5742, 0.5447], ["O", 0.8875, 0.6174, 0.3041], ["Be", 0.9574, 0.2949, 0.2501], ["O", 0.414, 0.3148, 0.8929], ["H", 0.0141, 0.1666, 0.1938], ["H", 0.5718, 0.3792, 0.2264], ["H", 0.8807, 0.6759, 0.2791], ["H", 0.3408, 0.4082, 0.2019], ["H", 0.477, 0.278, 0.8937], ["H", 0.3323, 0.5708, 0.8548], ["H", 0.2998, 0.7412, 0.8275], ["H", 0.9056, 0.5574, 0.9138]]}, "structure_after_r2scan": {"lattice_angstrom": [[10.97, 0.0, 0.0], [-5.485, 9.5, 0.0], [0.0, 0.0, 27.039]], "sites_fractional": [["W", 0.1739, 0.6707, 0.0546], ["S", 0.84, 0.3373, 0.9966], ["S", 0.8411, 0.3372, 0.1127], ["W", 0.3406, 0.0037, 0.0545], ["S", 0.007, 0.6703, 0.9968], ["S", 0.0071, 0.6708, 0.1126], ["W", 0.1749, 0.1704, 0.0537], ["S", 0.8393, 0.8359, 0.9965], ["S", 0.841, 0.8378, 0.1128], ["W", 0.3401, 0.5042, 0.0549], ["S", 0.0071, 0.1704, 0.996], ["S", 0.0092, 0.1707, 0.1109], ["W", 0.5072, 0.8372, 0.055], ["S", 0.1744, 0.5045, 0.9962], ["S", 0.1727, 0.5041, 0.1124], ["W", 0.507, 0.3373, 0.0548], ["S", 0.1742, 0.0032, 0.9961], ["S", 0.174, 0.0041, 0.1123], ["W", 0.6732, 0.6704, 0.0553], ["S", 0.3412, 0.3389, 0.9967], ["S", 0.3401, 0.3363, 0.1122], ["W", 0.8402, 0.0033, 0.0543], ["S", 0.5072, 0.6707, 0.9969], ["S", 0.5063, 0.6702, 0.1133], ["W", 0.674, 0.1705, 0.0548], ["S", 0.3411, 0.8371, 0.9966], ["S", 0.3402, 0.8372, 0.1128], ["W", 0.8398, 0.5036, 0.0548], ["S", 0.5075, 0.171, 0.9966], ["S", 0.5071, 0.1702, 0.1127], ["W", 0.0071, 0.8374, 0.0545], ["S", 0.6724, 0.5041, 0.9973], ["S", 0.6735, 0.5034, 0.1132], ["W", 0.0074, 0.3379, 0.0542], ["S", 0.6733, 0.0035, 0.9967], ["S", 0.6748, 0.0043, 0.1129], ["O", 0.9546, 0.1757, 0.2187], ["O", 0.7432, 0.0131, 0.6551], ["O", 0.1843, 0.3091, 0.7286], ["Be", 0.8781, 0.0627, 0.6966], ["O", 0.3309, 0.9518, 0.3471], ["O", 0.5385, 0.039, 0.5955], ["Be", 0.4636, 0.5646, 0.5817], ["O", 0.0277, 0.8076, 0.5686], ["O", 0.7707, 0.7248, 0.7644], ["Be", 0.9806, 0.1008, 0.4356], ["O", 0.9711, 0.6398, 0.4905], ["Be", 0.8056, 0.8671, 0.3899], ["O", 0.6114, 0.7578, 0.7041], ["O", 0.2138, 0.2662, 0.6349], ["Be", 0.448, 0.7284, 0.4288], ["O", 0.0781, 0.4794, 0.7509], ["Si", 0.608, 0.402, 0.5239], ["Si", 0.6346, 0.8452, 0.6526], ["O", 0.2417, 0.6327, 0.8266], ["O", 0.5783, 0.4709, 0.3298], ["Si", 0.0957, 0.7929, 0.6201], ["O", 0.0796, 0.397, 0.2811], ["Be", 0.3316, 0.425, 0.7527], ["Si", 0.7703, 0.5367, 0.8508], ["Be", 0.2144, 0.6386, 0.3894], ["Be", 0.6871, 0.6363, 0.6319], ["O", 0.0162, 0.0538, 0.555], ["O", 0.0498, 0.8253, 0.365], ["O", 0.6537, 0.3407, 0.4751], ["O", 0.0497, 0.8987, 0.7635], ["Be", 0.193, 0.4656, 0.5302], ["Si", 0.2453, 0.4395, 0.2697], ["Be", 0.7085, 0.769, 0.558], ["O", 0.7027, 0.1572, 0.7847], ["O", 0.7992, 0.1149, 0.5629], ["O", 0.7177, 0.9365, 0.3702], ["O", 0.2554, 0.8403, 0.5063], ["O", 0.5308, 0.5282, 0.6231], ["O", 0.3001, 0.3498, 0.3013], ["O", 0.4767, 0.8146, 0.6394], ["Be", 0.7339, 0.8283, 0.7456], ["O", 0.4674, 0.4108, 0.5063], ["O", 0.9084, 0.2218, 0.712], ["Be", 0.2295, 0.5804, 0.774], ["Be", 0.1445, 0.5352, 0.3225], ["O", 0.7793, 0.7218, 0.3686], ["O", 0.0733, 0.3059, 0.5552], ["O", 0.8042, 0.3754, 0.7266], ["Si", 0.9447, 0.1435, 0.5409], ["Si", 0.3632, 0.1063, 0.3679], ["O", 0.2668, 0.4274, 0.2116], ["Be", 0.6285, 0.2862, 0.6248], ["O", 0.0183, 0.0571, 0.6884], ["O", 0.7075, 0.1502, 0.437], ["Si", 0.4525, 0.3543, 0.2987], ["Si", 0.687, 0.2895, 0.7708], ["O", 0.0327, 0.8313, 0.6677], ["Be", 0.4092, 0.9045, 0.4947], ["Si", 0.5835, 0.1807, 0.455], ["O", 0.4479, 0.0221, 0.6872], ["Be", 0.9173, 0.5164, 0.4482], ["O", 0.5724, 0.7042, 0.3199], ["O", 0.9545, 0.3938, 0.4566], ["O", 0.9434, 0.9538, 0.4177], ["Be", 0.1809, 0.8163, 0.3459], ["Si", 0.8981, 0.6692, 0.3611], ["O", 0.3037, 0.4859, 0.5735], ["O", 0.8778, 0.5528, 0.3991], ["O", 0.4957, 0.6228, 0.4509], ["Be", 0.0815, 0.9497, 0.71], ["Be", 0.7614, 0.2084, 0.3172], ["Be", 0.4895, 0.6112, 0.7213], ["Si", 0.4266, 0.935, 0.6384], ["Be", 0.4905, 0.3669, 0.7593], ["O", 0.399, 0.383, 0.8], ["O", 0.4815, 0.3618, 0.2389], ["O", 0.4175, 0.2021, 0.3198], ["Be", 0.8738, 0.6778, 0.5274], ["O", 0.3619, 0.3568, 0.4146], ["Be", 0.859, 0.2381, 0.4612], ["Be", 0.2233, 0.2408, 0.3973], ["Si", 0.9238, 0.7445, 0.7744], ["O", 0.0199, 0.6234, 0.6308], ["O", 0.948, 0.6384, 0.7361], ["Be", 0.0604, 0.3449, 0.7273], ["Be", 0.5279, 0.1257, 0.5544], ["O", 0.9077, 0.6761, 0.8299], ["O", 0.4852, 0.4626, 0.7177], ["Si", 0.1357, 0.6805, 0.5001], ["Be", 0.9531, 0.5037, 0.7437], ["O", 0.4826, 0.8277, 0.4736], ["Si", 0.3907, 0.453, 0.462], ["O", 0.4995, 0.0723, 0.5004], ["Be", 0.7262, 0.0998, 0.3816], ["O", 0.7531, 0.5755, 0.6631], ["O", 0.8137, 0.5061, 0.905], ["O", 0.5293, 0.2519, 0.7542], ["O", 0.3009, 0.5906, 0.2945], ["O", 0.2145, 0.0911, 0.3868], ["Be", 0.9687, 0.9022, 0.5509], ["Si", 0.4536, 0.4387, 0.8568], ["Be", 0.5219, 0.725, 0.4969], ["O", 0.5743, 0.2798, 0.5658], ["Be", 0.811, 0.0841, 0.2455], ["Si", 0.1767, 0.1901, 0.689], ["O", 0.8011, 0.9856, 0.7474], ["O", 0.4965, 0.865, 0.303], ["Be", 0.9087, 0.651, 0.679], ["O", 0.1475, 0.6701, 0.341], ["Be", 0.0212, 0.3044, 0.373], ["Si", 0.1738, 0.3673, 0.6064], ["O", 0.8311, 0.7999, 0.5241], ["O", 0.3557, 0.5772, 0.7488], ["Be", 0.4354, 0.1573, 0.6971], ["O", 0.9222, 0.1446, 0.4797], ["O", 0.2379, 0.4441, 0.477], ["O", 0.7205, 0.7903, 0.6163], ["O", 0.736, 0.5437, 0.5429], ["O", 0.8676, 0.2264, 0.3581], ["Be", 0.4194, 0.7024, 0.3265], ["Be", 0.6351, 0.6206, 0.3415], ["O", 0.7343, 0.4041, 0.8149], ["O", 0.1001, 0.4375, 0.6367], ["O", 0.7594, 0.946, 0.2706], ["Be", 0.724, 0.1135, 0.612], ["O", 0.5507, 0.6926, 0.5467], ["Be", 0.0675, 0.9561, 0.392], ["O", 0.2664, 0.1166, 0.7029], ["O", 0.2657, 0.8626, 0.6171], ["O", 0.4679, 0.1493, 0.4135], ["Be", 0.0773, 0.5411, 0.6045], ["Be", 0.5562, 0.442, 0.6669], ["Be", 0.4802, 0.9776, 0.3283], ["O", 0.3778, 0.7122, 0.3811], ["O", 0.3744, 0.515, 0.8794], ["O", 0.1726, 0.6299, 0.4469], ["O", 0.1326, 0.4633, 0.3781], ["O", 0.7978, 0.2148, 0.2629], ["Si", 0.6487, 0.8749, 0.3137], ["Be", 0.7939, 0.1149, 0.7582], ["Be", 0.8226, 0.2863, 0.6855], ["O", 0.6253, 0.5416, 0.8559], ["O", 0.6192, 0.105, 0.342], ["Be", 0.1183, 0.4631, 0.4404], ["O", 0.5249, 0.2885, 0.6604], ["O", 0.7517, 0.2578, 0.6358], ["O", 0.0766, 0.219, 0.401], ["O", 0.1335, 0.5733, 0.5446], ["O", 0.8813, 0.615, 0.304], ["Be", 0.9548, 0.2936, 0.2505], ["O", 0.4177, 0.3043, 0.8923], ["H", 0.0199, 0.1647, 0.1983], ["H", 0.5726, 0.3822, 0.2273], ["H", 0.8799, 0.6748, 0.2783], ["H", 0.3383, 0.4039, 0.2026], ["H", 0.4696, 0.2564, 0.8868], ["H", 0.3254, 0.5539, 0.8598], ["H", 0.3143, 0.7274, 0.8333], ["H", 0.9129, 0.5399, 0.9081]]}, "definitions": "The barrier for holes is the channel's valence edge less the insulator's, and that for electrons is the insulator's conduction edge less the channel's. By our own rule, the glass's valence edge passes over one filled level for every 20 anions, which in oxides usually puts it 0.2 to 0.7 eV under the highest, and with nitrogen can put it further. Its conduction edge passes over up to as many empty levels that are spread over fewer than ten atoms.", "run_times": ["r²SCAN and HSE06 on the channel in our DFT code, 2 runs (3 to 12 atoms): 22 to 28 s each on 16 vCPUs (AMD EPYC, Intel Xeon).", "melt, quench and vibrations of the glass with PET-MAD, 6 runs (138 atoms): 3,272 to 3,628 s each on 4 vCPUs (AMD EPYC).", "r²SCAN relaxation of the glass in our DFT code, 6 runs (138 atoms): 117 to 315 s each on 16 vCPUs (AMD EPYC).", "levels of the glass in our DFT code, once with HSE06 and twice with dielectric-dependent PBE0, 6 runs (138 atoms): 166 to 280 s each on 16 vCPUs (AMD EPYC, Intel Xeon).", "melt and quench of the film with PET-MAD, 16 runs (159 atoms): 1,668 to 4,202 s each on 4 vCPUs (AMD EPYC, Intel Xeon).", "relaxation of the sheet on the film with PET-MAD and D3, 16 runs (195 atoms): 290 to 954 s each on 4 vCPUs (AMD EPYC, Intel Xeon).", "r²SCAN+rVV10 relaxation of the stack in our DFT code, 16 runs (195 atoms): 58 to 148 s each on 16 vCPUs (AMD EPYC, Intel Xeon)."]}